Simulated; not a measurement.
{"formula": "Rb(H2SeO3)(HSeO3)", "space_group": "P2_12_12_1", "property": "the gap and the moments in a hybrid functional", "method": {"name": "a hybrid functional, starting from the crystal as relaxed in r²SCAN", "program": "dft", "settings": {"hybrid": "PBE0"}, "run_in": "PBE0", "as_run": ["The DFT code calculated the crystal as relaxed in r²SCAN, with no atom moved, in PBE0, which has 25% exact exchange at every range, with the rest of exchange and correlation from PBE."], "in_general": "Bands and any moments are made self-consistent in the hybrid from the ground state's magnetic order, with atoms held and without spin–orbit coupling. The less a crystal screens, the more exact exchange it needs. In our tests against 125 nonmagnetic solids' measured gaps, HSE06 was mostly nearer where PBE0 gave under 5 eV, which averaged 0.5 too wide. PBE0 was nearer above. Beyond 6.5 eV both fell short. The DFT code gives the levels and the moments, and our own scripts find the band edges among them."}, "notes": ["The DFT code calculated the crystal as relaxed in r²SCAN, with no atom moved, in PBE0, which has 25% exact exchange at every range, with the rest of exchange and correlation from PBE."], "structure": {"cell": {"a": 5.941, "b": 6.268, "c": 17.84}, "sites": [["Rb", "4a", 0.016, 0.0224, 0.3341], ["H", "4a", 0.0269, 0.2485, 0.7174], ["H", "4a", 0.1502, 0.0416, 0.1375], ["H", "4a", 0.2275, 0.7041, 0.5158], ["Se", "4a", 0.0215, 0.9171, 0.9945], ["Se", "4a", 0.0378, 0.4476, 0.8557], ["O", "4a", 0.0276, 0.4461, 0.4129], ["O", "4a", 0.055, 0.72, 0.8311], ["O", "4a", 0.1742, 0.3234, 0.7879], ["O", "4a", 0.2053, 0.5654, 0.5444], ["O", "4a", 0.2389, 0.9025, 0.6773], ["O", "4a", 0.2437, 0.0721, 0.9769]], "relaxed_in": "r²SCAN", "starting_structure": "a measured one from the Crystallography Open Database"}, "values": {"band_gap_by_PBE0_in_eV": 6.4}, "notes_on_the_results": {"notes": ["Band gap (PBE0): 6.40 eV, indirect, from the zone-boundary point k = (0, 0.5, 0) to Γ. The least direct gap is 6.48 eV, at a point near k = (0, 0.44, 0). r²SCAN's own gap is 4.62 eV, and its least direct gap is 4.68 eV. Here k is in the reciprocal axes of the conventional cell."]}, "run_times": {"this_calculation": ["PBE0 single point with band energies (48 atoms, 12 k-points, bands at 7 k-points): 87 s on 32 vCPUs (AMD EPYC)."]}}